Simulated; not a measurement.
{"material": "C2/m Ni₃Sn₄(001) on Fddd TiSi₂(001)", "family": "joints between two conductors", "design": {"substrate": "TiSi2", "film": "Ni3Sn4", "fit": 1}, "method": "One abrupt interface between two stoichiometric slabs in vacuum, at 0 K, with the film strained to the substrate. Indices are on the axes of each space group's standard setting. Each crystal was relaxed beforehand in r²SCAN+rVV10 in VASP. The learned potential PET-MAD ranked its faces and endings, and with D3 chose the arrangement, and but for magnetic metals and some other magnets set the film's thinning and inner displacements and each slab's far face, which DFT holds as they are. r²SCAN+rVV10 in our DFT code (PAW, 480 eV, dipole correction) relaxed up to 6 Å on each side of the interface, and the same atoms of each slab alone, for up to three pairs of endings. The values are those of the pair with the highest work of separation less the cost of its two cuts, which is the potential's less what the bare slabs gain in DFT.", "check_against_measurements": {"summary": "The works were compared with published values for 30 pairs. The 6 pairs of solid elements, whose values rest on estimated surface energies, were 0.27 J/m² off (root mean square), but the 24 of a metal on a carbide, nitride or boride, mostly measured as liquid drops and then raised by 28% (the median by which the solid metals' calculated surface energies exceed their liquids' measured surface tensions), were 1.3 J/m² too high on average, and their differences hardly beat predicting none (1.15 against 1.26 J/m²). The work functions of 41 faces, nearly all of elements, were 0.31 eV off, and 0.11 eV too low on average. Works between other compounds, and the distance, are unchecked. About a fifth of the library was added after this comparison: most of its magnets, ordered alloys and semimetals, every crystal of over 24 atoms, and those with Pr, Nd or a noble gas.", "properties": {"work of separation": {"bar": "missed, with an error in a change of 1.18 J/m², against a bar of 0.45 and 1.44 for predicting no change", "least_change_taken_as_resolved": "1.45 J/m²"}, "contact potential": {"bar": "missed, with an error in a change of 0.41 eV, against a bar of 0.30 and 0.82 for predicting no change", "least_change_taken_as_resolved": "0.45 eV"}}}, "warnings": ["Nothing tests how far the two crystals would react in time, or whether this interface could be grown. Other faces, endings or oxygen contents can give very different values."], "substrate": {"formula": "TiSi2", "space_group": "Fddd", "lattice_lengths_A": [4.777, 8.226, 8.508], "face": "(001)", "cells_in_the_ending": 1, "outer_planes_before_relaxing": "TiSi₂, TiSi₂ at 2.1 Å", "on_the_relaxed_bare_face": "each element's outermost atom lies at a depth of 0.0 Å for Si and 0.0 Å for Ti", "bare_work_function_eV": 3.7}, "film": {"formula": "Ni3Sn4", "space_group": "C2/m", "lattice_lengths_A": [12.135, 4.041, 5.201], "face": "(001)", "cells_in_the_ending": 1, "outer_planes_before_relaxing": "NiSn, Sn at 0.7 Å, Ni at 1.7 Å, Sn at 2.6 Å", "on_the_relaxed_bare_face": "each element's outermost atom lies at a depth of 0.0 Å for Sn and 0.1 Å for Ni", "note": "The lattice lengths are the unstrained crystal's, and the bare levels the strained film's.", "bare_work_function_eV": 4.41}, "fit": "4 cells of Ni₃Sn₄(001) on 5 of TiSi₂(001), with [010] along [010], in 98.2 Å² and 174 atoms; the film is strained by +1.8% and −1.6% in the plane and −0.1% along its normal", "values": {"work_of_separation_J_per_m2": 2.57, "shortest_distance_across_A": 2.3, "contact_potential_eV": 0.72}, "standard_errors": {}, "definitions": {"work_of_separation_J_per_m2": "The energy to part the interface into two relaxed slabs, with the film still strained.", "shortest_distance_across_A": "The shortest distance between an atom of the substrate and one of the film.", "contact_potential_eV": "The film's work function less the substrate's, on the bare faces that join."}, "search": ["the learned potential PET-MAD, with D3's dispersion, relaxed 32 placings, and has a work of separation of 2.75 J/m² for this one", "TiSi₂ ends, before relaxing and in one cell of its face, in TiSi₂, TiSi₂ at 2.1 Å", "Ni₃Sn₄ ends, before relaxing and in one cell of its face, in NiSn, Sn at 0.7 Å, Ni at 1.7 Å, Sn at 2.6 Å"], "other_endings": [], "bonding": "shortest distance across 2.30 Å (Ni–Si, the film's atom first); contacts within 1.17 times their covalent radii and 0.7 Å of both atoms' shortest: Ni–Si 6.1 per nm² at 2.30–2.39 Å, Ni–Ti 4.1 per nm² at 2.36–2.97 Å, Sn–Si 9.2 per nm² at 2.61–2.92 Å, Sn–Ti 8.1 per nm² at 2.64–3.31 Å", "structure": {"cell_A": [[7.114, 4.131, 0.0], [-9.555, 8.262, 0.0], [0.0, 0.0, 40.32]], "symbols": "Ti Si Si Ti Si Si Ti Si Si Ti Si Si Ti Si Si Ti Si Si Ti Si Si Ti Si Si Ti Si Si Ti Si Si Ti Si Si Ti Si Si Ti Si Si Ti Si Si Ti Si Si Ti Si Si Ti Si Si Ti Si Si Ti Si Si Ti Si Si Ti Si Si Ti Si Si Ti Si Si Ti Si Si Ti Si Si Ti Si Si Ti Si Si Ti Si Si Ti Si Si Ti Si Si Ni Sn Sn Ni Sn Sn Ni Ni Sn Sn Ni Sn Sn Ni Ni Sn Sn Ni Sn Sn Ni Ni Sn Sn Ni Sn Sn Ni Ni Sn Sn Ni Sn Sn Ni Ni Sn Sn Ni Sn Sn Ni Ni Sn Sn Ni Sn Sn Ni Ni Sn Sn Ni Sn Sn Ni Ni Sn Sn Ni Sn Sn Ni Ni Sn Sn Ni Sn Sn Ni Ni Sn Sn Ni Sn Sn Ni Ni Sn Sn Ni Sn Sn Ni", "substrate_atoms": 90, "positions_from_the_learned_potential_A": [[-0.05, 8.26, 7.25], [-2.42, 9.75, 7.27], [-7.18, 6.77, 7.28], [-2.42, 8.26, 9.35], [-2.46, 11.01, 9.38], [-0.02, 9.64, 9.38], [-1.24, 10.33, 11.49], [-5.96, 7.6, 11.49], [-3.64, 8.92, 11.49], [-5.98, 6.2, 13.57], [-1.26, 8.93, 13.59], [-8.33, 7.6, 13.59], [-0.03, 8.27, 15.7], [-2.41, 9.61, 15.71], [-7.21, 6.87, 15.7], [-7.17, 8.28, 17.87], [-2.31, 10.91, 17.75], [0.06, 9.72, 17.81], [2.35, 4.13, 7.25], [-0.02, 5.62, 7.27], [2.33, 6.77, 7.28], [-0.02, 4.13, 9.35], [-0.06, 6.88, 9.38], [2.38, 5.51, 9.38], [1.16, 6.2, 11.49], [-3.56, 3.47, 11.49], [-1.24, 4.79, 11.49], [3.55, 6.19, 13.59], [1.13, 4.8, 13.59], [1.18, 7.59, 13.59], [2.36, 4.13, 15.7], [-0.02, 5.51, 15.71], [2.32, 6.83, 15.68], [2.38, 8.22, 17.71], [-0.02, 6.86, 17.77], [2.45, 5.52, 17.84], [-2.4, 4.13, 7.25], [-4.77, 5.62, 7.27], [-2.42, 6.77, 7.28], [2.34, 8.26, 9.35], [-4.82, 6.88, 9.38], [-2.38, 5.51, 9.38], [-3.6, 6.2, 11.49], [-1.2, 7.6, 11.49], [1.12, 8.92, 11.49], [-1.22, 6.2, 13.59], [-3.62, 4.8, 13.58], [-3.57, 7.6, 13.6], [-2.41, 4.12, 15.67], [-4.75, 5.52, 15.65], [-2.44, 6.9, 15.72], [-2.42, 8.27, 17.91], [-4.75, 6.75, 17.79], [-2.53, 5.5, 17.81], [-4.8, 8.26, 7.25], [2.38, 1.49, 7.27], [-4.82, 10.9, 7.28], [-7.18, 8.26, 9.35], [2.33, 2.75, 9.38], [-4.78, 9.64, 9.38], [3.56, 2.07, 11.49], [5.95, 3.47, 11.49], [-8.4, 8.92, 11.49], [-3.62, 10.33, 13.59], [-6.02, 8.93, 13.59], [3.59, 3.46, 13.6], [-4.81, 8.27, 15.71], [-7.14, 9.66, 15.7], [4.72, 2.79, 15.75], [4.79, 4.11, 18.0], [2.12, 2.73, 17.75], [-4.73, 9.69, 17.75], [7.11, 4.13, 7.25], [4.74, 5.62, 7.27], [-0.02, 2.64, 7.28], [4.73, 4.13, 9.35], [-2.42, 2.75, 9.38], [0.02, 1.38, 9.38], [-1.2, 2.07, 11.49], [1.19, 3.47, 11.49], [3.52, 4.79, 11.49], [1.18, 2.07, 13.58], [5.88, 4.79, 13.6], [-1.18, 3.47, 13.57], [-9.55, 8.27, 15.7], [4.78, 5.49, 15.74], [-0.07, 2.78, 15.66], [-0.11, 4.17, 17.84], [-2.36, 2.73, 17.89], [-0.11, 1.54, 17.74], [0.46, 7.41, 32.97], [3.03, 7.08, 33.07], [2.67, 3.6, 32.62], [1.53, 5.58, 31.55], [0.34, 7.62, 30.53], [3.51, 6.25, 30.02], [2.57, 3.79, 29.85], [4.53, 4.5, 28.22], [2.38, 8.2, 28.1], [1.99, 4.78, 27.49], [0.83, 6.76, 26.54], [4.44, 4.62, 25.59], [2.83, 7.39, 24.97], [1.9, 4.89, 24.85], [3.85, 5.62, 23.17], [2.97, 3.18, 23.07], [1.33, 5.89, 22.43], [0.13, 7.91, 21.66], [3.74, 5.83, 20.4], [-5.02, 4.51, 20.28], [1.19, 6.18, 19.63], [-3.1, 5.35, 32.97], [-0.52, 5.01, 33.07], [-0.88, 1.54, 32.62], [-2.03, 3.52, 31.55], [-3.22, 5.56, 30.53], [-0.04, 4.19, 30.02], [-0.99, 1.72, 29.85], [0.97, 2.44, 28.22], [-1.18, 6.14, 28.1], [-1.57, 2.71, 27.49], [-2.73, 4.7, 26.54], [0.89, 2.55, 25.59], [-0.73, 5.32, 24.97], [-1.65, 2.82, 24.85], [0.29, 3.58, 23.17], [-0.69, 1.06, 23.07], [-2.24, 3.84, 22.46], [-3.42, 5.88, 21.66], [0.23, 3.69, 20.54], [-1.42, 6.53, 20.1], [-2.42, 4.1, 19.79], [5.24, 3.28, 32.97], [-1.74, 11.21, 33.07], [-2.1, 7.73, 32.62], [-3.25, 9.71, 31.55], [5.12, 3.49, 30.53], [-1.26, 10.38, 30.02], [-2.21, 7.92, 29.85], [-0.25, 8.64, 28.22], [-2.4, 12.33, 28.1], [-2.79, 8.91, 27.49], [-3.95, 10.89, 26.54], [-0.33, 8.75, 25.59], [-1.95, 11.52, 24.97], [-2.87, 9.02, 24.85], [-0.95, 9.75, 23.21], [-1.86, 7.28, 23.14], [-3.47, 10.05, 22.4], [4.93, 3.78, 21.33], [-0.99, 9.86, 20.44], [-0.04, 0.27, 20.07], [-3.54, 10.24, 19.63], [1.68, 1.22, 32.97], [-5.3, 9.14, 33.07], [-5.66, 5.67, 32.62], [-6.81, 7.65, 31.55], [1.56, 1.43, 30.53], [-4.82, 8.32, 30.02], [-5.77, 5.85, 29.85], [-3.8, 6.57, 28.22], [-5.95, 10.27, 28.1], [-6.34, 6.84, 27.49], [-7.51, 8.83, 26.54], [-3.89, 6.68, 25.59], [-5.5, 9.45, 24.97], [-6.43, 6.96, 24.85], [-4.46, 7.72, 23.19], [-5.43, 5.23, 23.17], [-7.02, 7.98, 22.66], [1.37, 1.73, 21.66], [-4.51, 7.83, 20.39], [3.34, 2.25, 20.03], [-7.08, 8.12, 20.22]], "relaxed_positions_A": [[-0.05, 8.26, 7.25], [-2.42, 9.75, 7.27], [-7.18, 6.77, 7.28], [-2.42, 8.26, 9.35], [-2.46, 11.01, 9.38], [-0.02, 9.64, 9.38], [-1.24, 10.33, 11.49], [-5.96, 7.6, 11.49], [-3.64, 8.92, 11.49], [-5.98, 6.2, 13.59], [-1.26, 8.94, 13.62], [-8.34, 7.6, 13.62], [-0.03, 8.27, 15.75], [-2.42, 9.63, 15.77], [-7.21, 6.86, 15.73], [-7.18, 8.26, 17.95], [-2.33, 10.92, 17.83], [0.03, 9.72, 17.88], [2.35, 4.13, 7.25], [-0.02, 5.62, 7.27], [2.33, 6.77, 7.28], [-0.02, 4.13, 9.35], [-0.06, 6.88, 9.38], [2.38, 5.51, 9.38], [1.16, 6.2, 11.49], [-3.56, 3.47, 11.49], [-1.24, 4.79, 11.49], [3.55, 6.19, 13.61], [1.14, 4.81, 13.61], [1.18, 7.59, 13.61], [2.35, 4.13, 15.75], [-0.02, 5.51, 15.75], [2.31, 6.82, 15.71], [2.37, 8.2, 17.76], [-0.04, 6.86, 17.84], [2.46, 5.52, 17.91], [-2.4, 4.13, 7.25], [-4.77, 5.62, 7.27], [-2.42, 6.77, 7.28], [2.34, 8.26, 9.35], [-4.82, 6.88, 9.38], [-2.38, 5.51, 9.38], [-3.6, 6.2, 11.49], [-1.2, 7.6, 11.49], [1.12, 8.92, 11.49], [-1.22, 6.2, 13.62], [-3.62, 4.81, 13.6], [-3.57, 7.59, 13.62], [-2.41, 4.11, 15.7], [-4.75, 5.53, 15.69], [-2.44, 6.88, 15.79], [-2.43, 8.27, 17.99], [-4.74, 6.72, 17.87], [-2.51, 5.45, 17.88], [-4.8, 8.26, 7.25], [2.38, 1.49, 7.27], [-4.82, 10.9, 7.28], [-7.18, 8.26, 9.35], [2.33, 2.75, 9.38], [-4.78, 9.64, 9.38], [3.56, 2.07, 11.49], [5.95, 3.47, 11.49], [-8.4, 8.92, 11.49], [-3.62, 10.33, 13.62], [-6.02, 8.93, 13.62], [3.59, 3.46, 13.63], [-4.8, 8.26, 15.77], [-7.14, 9.67, 15.75], [4.73, 2.77, 15.8], [4.78, 4.11, 18.07], [2.13, 2.72, 17.83], [-4.75, 9.67, 17.83], [7.11, 4.13, 7.25], [4.74, 5.62, 7.27], [-0.02, 2.64, 7.28], [4.73, 4.13, 9.35], [-2.42, 2.75, 9.38], [0.02, 1.38, 9.38], [-1.2, 2.07, 11.49], [1.19, 3.47, 11.49], [3.52, 4.79, 11.49], [1.19, 2.07, 13.6], [5.89, 4.8, 13.63], [-1.19, 3.46, 13.6], [-9.55, 8.26, 15.75], [4.77, 5.5, 15.8], [-0.06, 2.77, 15.7], [-0.09, 4.17, 17.9], [-2.37, 2.77, 17.95], [-0.13, 1.55, 17.82], [0.46, 7.42, 33.08], [3.03, 7.08, 33.17], [2.67, 3.61, 32.72], [1.52, 5.59, 31.66], [0.34, 7.63, 30.63], [3.51, 6.26, 30.13], [2.57, 3.79, 29.96], [4.53, 4.51, 28.32], [2.38, 8.21, 28.2], [1.99, 4.78, 27.59], [0.83, 6.77, 26.64], [4.44, 4.62, 25.69], [2.83, 7.39, 25.08], [1.9, 4.9, 24.95], [3.87, 5.6, 23.28], [2.95, 3.16, 23.19], [1.34, 5.88, 22.5], [0.12, 7.92, 21.74], [3.74, 5.82, 20.47], [-5.02, 4.5, 20.35], [1.17, 6.18, 19.7], [-3.1, 5.35, 33.08], [-0.52, 5.02, 33.17], [-0.88, 1.54, 32.72], [-2.03, 3.52, 31.66], [-3.22, 5.56, 30.63], [-0.04, 4.19, 30.13], [-0.99, 1.73, 29.96], [0.97, 2.44, 28.32], [-1.18, 6.14, 28.2], [-1.57, 2.72, 27.59], [-2.73, 4.7, 26.64], [0.88, 2.56, 25.69], [-0.73, 5.33, 25.08], [-1.65, 2.83, 24.95], [0.3, 3.58, 23.28], [-0.68, 1.06, 23.18], [-2.23, 3.82, 22.53], [-3.43, 5.9, 21.73], [0.21, 3.72, 20.62], [-1.44, 6.57, 20.16], [-2.41, 4.11, 19.87], [5.24, 3.29, 33.08], [-1.74, 11.22, 33.17], [-2.11, 7.74, 32.72], [-3.25, 9.72, 31.66], [5.12, 3.5, 30.63], [-1.27, 10.39, 30.13], [-2.21, 7.92, 29.96], [-0.25, 8.64, 28.32], [-2.4, 12.34, 28.2], [-2.79, 8.91, 27.59], [-3.95, 10.9, 26.64], [-0.34, 8.76, 25.69], [-1.95, 11.53, 25.08], [-2.88, 9.03, 24.95], [-0.93, 9.71, 23.31], [-1.85, 7.25, 23.25], [-3.44, 10.0, 22.47], [4.93, 3.78, 21.48], [-0.98, 9.9, 20.49], [-0.09, 0.3, 20.15], [-3.57, 10.27, 19.72], [1.68, 1.22, 33.08], [-5.3, 9.15, 33.17], [-5.66, 5.67, 32.72], [-6.81, 7.65, 31.66], [1.56, 1.43, 30.63], [-4.82, 8.32, 30.13], [-5.77, 5.86, 29.96], [-3.8, 6.58, 28.32], [-5.95, 10.27, 28.2], [-6.35, 6.85, 27.59], [-7.51, 8.83, 26.64], [-3.89, 6.69, 25.69], [-5.5, 9.46, 25.08], [-6.43, 6.96, 24.95], [-4.44, 7.69, 23.29], [-5.41, 5.2, 23.27], [-7.01, 7.96, 22.74], [1.35, 1.74, 21.75], [-4.56, 7.84, 20.43], [3.32, 2.3, 20.11], [-7.14, 8.19, 20.31]], "largest_force_eV_per_A": 0.018}, "run_times": ["structure search with the learned potential PET-MAD and D3 (174 atoms): 233 s on 16 vCPUs (AMD EPYC).", "r²SCAN+rVV10 relaxation of a slab in our DFT code, 3 runs (84 to 174 atoms): 41 to 708 s each on 16 vCPUs (AMD EPYC, Intel Xeon).", "r²SCAN+rVV10 single point of a slab in our DFT code (174 atoms): 336 s on 60 vCPUs (Intel Xeon).", "r²SCAN+rVV10 single point of a slab in our DFT code, 2 runs (84 to 90 atoms): 61 to 102 s each on 16 vCPUs (AMD EPYC)."]}